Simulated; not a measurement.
{"series": "Permittivity and gap: perovskite LaMO₃, as a (110) film at −2% biaxial strain", "what_changes": "M", "about": "These values are gathered from the members' own records, and the series may have further members that aren't given here. A pair of members is compared in the methods that have both. The methods disagree on it if two put it in opposite orders, each by more than any stated margin, and it's otherwise too close to tell if one is within that margin. Signs are counted likewise. A percentage is null where the mean size is within the margin. Agreement between methods doesn't show that they're right.", "quantities": [{"quantity": "1000 over the static permittivity normal to the film", "methods_and_checks": ["DFT in VASP at 0 K, in small ordered cells, from structures that the learned potential PET-MAD proposed. Each functional has its own relaxations. A ferroelectric cell's permittivity is that of one frozen domain. So a dopant or strain that makes it more polar can lower it here, and yet raise it at room temperature, by bringing the Curie point nearer. No such permittivity has a check against measurements. Of the checks against measurements that bear on such cells, r²SCAN+rVV10 passed 2 and missed 1, as the members' records say."], "members": [{"member": "Al", "r²SCAN+rVV10": 40.9, "PBEsol": 41.4, "LDA": 43.1}, {"member": "Lu", "r²SCAN+rVV10": 39.5, "PBEsol": 38.3, "LDA": 40.5}, {"member": "Sc", "r²SCAN+rVV10": 36.5, "PBEsol": 34.9, "LDA": 37.0}], "agreement": {"margin": 0.5, "all methods": {"on_each_member's_sign": {"agree": 3, "disagree": 0}, "on_each_pair's_order": {"agree": 3, "disagree": 0}}, "PBEsol against r²SCAN+rVV10": {"on_each_member's_sign": {"agree": 3, "disagree": 0}, "on_each_pair's_order": {"agree": 3, "disagree": 0}, "mean_difference": -0.767, "mean_absolute_difference_as_percent_of_the_mean_size": 2.8, "mean_absolute_difference_in_changes_between_members_as_percent_of_their_mean_size": 47.7}, "LDA against r²SCAN+rVV10": {"on_each_member's_sign": {"agree": 3, "disagree": 0}, "on_each_pair's_order": {"agree": 3, "disagree": 0}, "mean_difference": 1.23, "mean_absolute_difference_as_percent_of_the_mean_size": 3.2, "mean_absolute_difference_in_changes_between_members_as_percent_of_their_mean_size": 38.6}}}, {"quantity": "1000 over the mean static permittivity", "methods_and_checks": ["DFT in VASP at 0 K, in small ordered cells, from structures that the learned potential PET-MAD proposed. Each functional has its own relaxations. A ferroelectric cell's permittivity is that of one frozen domain. So a dopant or strain that makes it more polar can lower it here, and yet raise it at room temperature, by bringing the Curie point nearer. No such permittivity has a check against measurements. Of the checks against measurements that bear on such cells, r²SCAN+rVV10 passed 2 and missed 1, as the members' records say."], "members": [{"member": "Al", "r²SCAN+rVV10": 43.6, "PBEsol": 42.5, "LDA": 44.8}, {"member": "Lu", "r²SCAN+rVV10": 36.9, "PBEsol": 34.2, "LDA": 36.5}, {"member": "Sc", "r²SCAN+rVV10": 37.0, "PBEsol": 34.5, "LDA": 36.6}], "agreement": {"margin": 0.5, "all methods": {"on_each_member's_sign": {"agree": 3, "disagree": 0}, "on_each_pair's_order": {"agree": 2, "disagree": 0, "too_close_to_tell": 1}}, "PBEsol against r²SCAN+rVV10": {"on_each_member's_sign": {"agree": 3, "disagree": 0}, "on_each_pair's_order": {"agree": 2, "disagree": 0, "too_close_to_tell": 1}, "mean_difference": -2.1, "mean_absolute_difference_as_percent_of_the_mean_size": 5.4, "mean_absolute_difference_in_changes_between_members_as_percent_of_their_mean_size": 23.9}, "LDA against r²SCAN+rVV10": {"on_each_member's_sign": {"agree": 3, "disagree": 0}, "on_each_pair's_order": {"agree": 2, "disagree": 0, "too_close_to_tell": 1}, "mean_difference": 0.133, "mean_absolute_difference_as_percent_of_the_mean_size": 1.7, "mean_absolute_difference_in_changes_between_members_as_percent_of_their_mean_size": 23.9}}}, {"quantity": "the permittivity between fields of ±1 MV/cm normal to the film", "methods_and_checks": ["DFT in VASP at 0 K, in small ordered cells, from structures that the learned potential PET-MAD proposed. Each functional has its own relaxations. For such cells it has no check against measurements."], "members": [{"member": "Al", "r²SCAN+rVV10": 24.5, "PBEsol": 24.2, "LDA": 23.3}, {"member": "Lu", "r²SCAN+rVV10": 25.3, "PBEsol": 26.4, "LDA": 24.7}, {"member": "Sc", "r²SCAN+rVV10": 27.3, "PBEsol": 28.7, "LDA": 27.2}], "agreement": {"margin": 0.8, "all methods": {"on_each_member's_sign": {"agree": 3, "disagree": 0}, "on_each_pair's_order": {"agree": 2, "disagree": 0, "too_close_to_tell": 1}}, "PBEsol against r²SCAN+rVV10": {"on_each_member's_sign": {"agree": 3, "disagree": 0}, "on_each_pair's_order": {"agree": 2, "disagree": 0, "too_close_to_tell": 1}, "mean_difference": 0.733, "mean_absolute_difference_as_percent_of_the_mean_size": 3.6, "mean_absolute_difference_in_changes_between_members_as_percent_of_their_mean_size": 60.7}, "LDA against r²SCAN+rVV10": {"on_each_member's_sign": {"agree": 3, "disagree": 0}, "on_each_pair's_order": {"agree": 2, "disagree": 0, "too_close_to_tell": 1}, "mean_difference": -0.633, "mean_absolute_difference_as_percent_of_the_mean_size": 2.5, "mean_absolute_difference_in_changes_between_members_as_percent_of_their_mean_size": 39.3}}}, {"quantity": "the gap, in eV", "methods_and_checks": ["DFT in VASP at 0 K, in small ordered cells, from structures that the learned potential PET-MAD proposed. Each functional has its own relaxations, but for the hybrids and any G₀W₀, which are on the r²SCAN+rVV10 structures. Of the checks against measurements that bear on such cells, HSE06 passed 1 and missed none, as the members' records say."], "members": [{"member": "Al", "r²SCAN+rVV10": 4.05, "PBEsol": 3.58, "LDA": 3.55, "HSE06": 5.02, "dielectric-dependent hybrid": 5.4}, {"member": "Lu", "r²SCAN+rVV10": 5.1, "PBEsol": 4.48, "LDA": 4.42, "HSE06": 6.54, "dielectric-dependent hybrid": 6.93}, {"member": "Sc", "r²SCAN+rVV10": 4.49, "PBEsol": 3.89, "LDA": 3.86, "HSE06": 5.86, "dielectric-dependent hybrid": 6.05}], "agreement": {"margin": 0.02, "all methods": {"on_each_member's_sign": {"agree": 3, "disagree": 0}, "on_each_pair's_order": {"agree": 3, "disagree": 0}}, "PBEsol against r²SCAN+rVV10": {"on_each_member's_sign": {"agree": 3, "disagree": 0}, "on_each_pair's_order": {"agree": 3, "disagree": 0}, "mean_difference": -0.563, "mean_absolute_difference_as_percent_of_the_mean_size": 12.4, "mean_absolute_difference_in_changes_between_members_as_percent_of_their_mean_size": 14.3}, "LDA against r²SCAN+rVV10": {"on_each_member's_sign": {"agree": 3, "disagree": 0}, "on_each_pair's_order": {"agree": 3, "disagree": 0}, "mean_difference": -0.603, "mean_absolute_difference_as_percent_of_the_mean_size": 13.3, "mean_absolute_difference_in_changes_between_members_as_percent_of_their_mean_size": 17.1}, "HSE06 against r²SCAN+rVV10": {"on_each_member's_sign": {"agree": 3, "disagree": 0}, "on_each_pair's_order": {"agree": 3, "disagree": 0}, "mean_difference": 1.26, "mean_absolute_difference_as_percent_of_the_mean_size": 27.7, "mean_absolute_difference_in_changes_between_members_as_percent_of_their_mean_size": 44.8}, "dielectric-dependent hybrid against r²SCAN+rVV10": {"on_each_member's_sign": {"agree": 3, "disagree": 0}, "on_each_pair's_order": {"agree": 3, "disagree": 0}, "mean_difference": 1.58, "mean_absolute_difference_as_percent_of_the_mean_size": 34.8, "mean_absolute_difference_in_changes_between_members_as_percent_of_their_mean_size": 45.7}}}]}